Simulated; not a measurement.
{"formula": "AuSnGeAs", "space_group": "R3m", "property": "electric field gradients and quadrupole couplings", "method": {"name": "r²SCAN+rVV10", "program": "dft", "known_error": "These runs use's own PAW data, which differ from the ground state's."}, "notes": ["The gradients are for atoms at rest. Vzz is the tensor's principal value of largest size. A coupling is the size of eQVzz/h, for the isotope's tabulated quadrupole moment Q (Stone, IAEA, INDC(NDS)-0833, 2021).", "Spin–orbit coupling is left out, which can move the gradients at and beside Au and Sn. In our tests it moved some heavy elements' by next to nothing, and Bi's in Bi₂Se₃ by over half."], "caution": "Some of these results are doubtful; see the notes after them.", "structure": {"cell": {"a": 3.855, "c": 23.494}, "sites": [["Au", "3a", 0, 0, 0], ["Sn", "3a", 0, 0, 0.3967], ["Ge", "3a", 0, 0, 0.8955], ["As", "3a", 0, 0, 0.5139]], "relaxed_in": "r²SCAN+rVV10", "starting_structure": "a calculated one from the Alexandria database"}, "values": {"sites": {"Au": {"Vzz_1e21_V_per_m2": -31.4, "asymmetry": 0.0, "Vzz_axis": "along c (towards a neighbouring Ge)", "isotope": "197Au", "quadrupole_coupling_size_MHz": 415, "highest_NQR_line_MHz": 208}, "Sn": {"Vzz_1e21_V_per_m2": 3.75, "asymmetry": 0.0}, "Ge": {"Vzz_1e21_V_per_m2": -10.6, "asymmetry": 0.0, "isotope": "73Ge", "quadrupole_coupling_size_MHz": 50.3, "highest_NQR_line_MHz": 8.39}, "As": {"Vzz_1e21_V_per_m2": -0.12, "asymmetry": 0.06, "isotope": "75As", "quadrupole_coupling_size_MHz": 0.911, "highest_NQR_line_MHz": 0.456}}}, "ground_state": {"method": "r²SCAN+rVV10", "program": "dft", "energy_above_hull_meV_per_atom": 126, "magnetic_order": "none"}, "notes_on_the_results": {"notes": ["By Löwdin's projections in the DFT code, Au's d orbitals hold 9.64 electrons, and dxy + dx²−y² − (dxz + dyz)/2 − dz² is +0.07, with z along the axis of Vzz. These counts move charge from anions to cations, so they compare only between sites with like neighbours, and to about 0.03 electron. A positive imbalance makes Vzz more positive, but uneven p orbitals, which aren't counted, often outweigh it.", "The gradient at Au is less sure than the known error says. Those of linear gold(I) were 11 to 38% too small, and those of square-planar gold(III) up to 1.9 mm/s off, most of all where the measured one is near zero.", "At Sn, Ge and As, a coarser mesh of k-points may change the gradient by up to a quarter, or by 0.04 × 10²¹ V/m² where it is small.", "The remaining notes are on the crystal's structure and ground state.", "The crystal's relaxation began in space group Cm with 4 atoms in the primitive cell, and ended within 0.03 Å of the higher symmetry of space group R3m."]}, "run_times": {"this_property": ["r²SCAN+rVV10 single point with electric field gradients (4 atoms, 10,933 k-points): 4.0 min on 16 vCPUs (Intel Xeon).", "r²SCAN+rVV10 single point with electric field gradients on a coarser k-mesh as a check (4 atoms, 3,888 k-points): 4.5 min on 4 vCPUs (Intel Xeon).", "r²SCAN+rVV10 single point (4 atoms, 2,268 k-points): 24 s on 16 vCPUs (AMD EPYC).", "Together these used 89 vCPU-minutes."]}}